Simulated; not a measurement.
{"formula": "LiIn2AsSe2", "space_group": "I-4m2", "property": "refractive index and optical absorption", "method": {"name": "r²SCAN+rVV10 by independent particles, moved to HSE06's gap, without excitons, local fields, phonons or spin–orbit coupling", "program": "dft", "known_error": "In our tests on 54 crystals with direct gaps over 1.2 eV, it missed the refractive index measured below the gap by 3% on average, while Abbe numbers were about a quarter too high, and absorption near the edge was often only half the measured."}, "notes": ["The onsets share the error of HSE06's gap. In our tests on 150 semiconductors to which it gave 1 to 4 eV, HSE06 missed the measured gap by 0.3 eV on average, and was up to about 1 eV too narrow in ionic ones."], "caution": "Some of these results are doubtful; see the notes after them.", "structure": {"cell": {"a": 4.221, "c": 17.874}, "sites": [["Li", "2a", 0, 0, 0], ["In", "4e", 0, 0, 0.3361], ["As", "2c", 0, 0.5, 0.25], ["Se", "4f", 0, 0.5, 0.5775]], "relaxed_in": "r²SCAN+rVV10", "starting_structure": "a calculated one, made by putting other elements into a structure from the Materials Project or the Crystallography Open Database and relaxing it with the learned potential PET-OMat"}, "values": {"refractive_index_at_long_wavelengths": 2.67, "electronic_permittivity": 7.13, "refractive_index_at_589_nm": 2.97, "refractive_index_at_589_nm_by_polarisation": {"across c": 2.97, "along c": 2.96}, "birefringence_at_long_wavelengths": 0.028, "birefringence_at_589_nm": 0.007, "abbe_number": null, "onset_of_direct_absorption_at_1_per_μm_eV": 1.52, "onset_above_band_gap_eV": 0.06, "onset_of_direct_absorption_at_10_per_μm_eV": 2.67, "direct_absorption_at_589_nm_per_μm": 4.8, "efficiency_of_an_ideal_solar_cell_0.5_μm_thick_by_direct_absorption_percent": 29.5}, "ground_state": {"method": "r²SCAN+rVV10", "program": "dft", "energy_above_hull_meV_per_atom": 8, "magnetic_order": "none"}, "notes_on_the_results": {"notes": ["Every transition is moved up by 0.41 eV, which makes the least direct gap 1.46 eV, as in HSE06. That is also its band gap.", "The transition across r²SCAN+rVV10's least direct gap, at Γ, is allowed: its Kane energy 2|p|²/m is 4.95 eV, as a mean over polarisations (7.4 across c and 0.00 along c). That is summed over the 2 transitions within about 0.03 eV of the lowest.", "Some polarisation reaches 1 per μm at 1.49 eV, and at 1.70 eV all of them do, a spread of 0.20 eV. By axis, it is first reached at 1.49 eV across c and 1.70 eV along c.", "Up to 8 eV, the mean ε₂, smoothed by 0.1 eV, has peaks of 7.6 at 3.7 eV and 12 at 5.4 eV.", "Light of 589 nm lies above the direct gap, so the index there is the real part of a complex one, which we haven't tested and which can change fast with the wavelength. The mean index rises by 0.1524 from 656 to 486 nm, for an Abbe number of 12.9, which doesn't count, since the crystal absorbs at or near those wavelengths.", "Sunlight (AM1.5G) offers 30.4 mA/cm² above the band gap of 1.46 eV, of which a film 500 nm thick on a mirror, with no reflection at its front, absorbs 27.5. With only the radiative loss of a perfect absorber with that gap, a film's efficiency would be 29.5%.", "Spin–orbit coupling, which is left out, narrows the least direct gap by 0.12 eV, and may move the onsets by as much.", "The remaining notes are on the crystal's structure and ground state.", "At its size, the gap in r²SCAN+rVV10 is typically 20 to 40% too narrow, by our tests, and can be under half the real one."]}, "run_times": {"this_property": ["HSE06 single point with band energies (6 atoms, 147 k-points, bands at 2 k-points): 61 s on 16 vCPUs (Intel Xeon).", "r²SCAN+rVV10 single point with independent-particle optics (6 atoms, 100 k-points, 50-point k-mesh for the optics, 68 bands, k·p interpolation between the k-points): 42 s on 4 vCPUs (Intel Xeon).", "r²SCAN+rVV10 single point with independent-particle optics (6 atoms, 100 k-points, 1 k-point for the optics, 10 empty bands): 29 s on 4 vCPUs (Intel Xeon).", "Together these used 21 vCPU-minutes."]}}